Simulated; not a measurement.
{"formula": "Na2Nb2SeS3", "space_group": "P3m1", "property": "effective masses", "method": {"name": "r²SCAN without spin–orbit coupling or phonons, as the bare bands' conductivity masses, averaged over each edge's carriers at 300 K", "program": "The DFT code and BoltzTraP2 26.3.1", "known_error": "In our tests against HSE06 with spin–orbit coupling, r²SCAN's mean masses were 8% off for the electrons of 12 semiconductors and 13% off for the holes of nine, which were mostly too light."}, "notes": ["A carrier's mass is the harmonic mean over directions.", "The distance to the next band is the least at one k-point, among the states within 0.1 eV of the edge.", "Coordinates of k are in the reciprocal axes of the conventional cell."], "structure": {"cell": {"a": 3.452, "c": 14.336}, "sites": [["Na", "1a", 0, 0, 0], ["Na", "1a", 0, 0, 0.491], ["Nb", "1a", 0, 0, 0.2446], ["Nb", "1a", 0, 0, 0.7349], ["Se", "1b", "1/3", "2/3", 0.8522], ["S", "1b", "1/3", "2/3", 0.6279], ["S", "1c", "2/3", "1/3", 0.1369], ["S", "1c", "2/3", "1/3", 0.3522]], "relaxed_in": "r²SCAN", "starting_structure": "a calculated one from the Open Quantum Materials Database"}, "values": {"electron_mass_mₑ": 0.65, "electron_masses_by_direction_mₑ": {"in the ab plane": 0.81, "along c": 0.46}, "electron_density_of_states_mass_mₑ": 2.2, "effective_density_of_conduction_states_at_300_K_per_cm3": 8e+19, "conduction_bottom_at": "near k = (0.15, 0.15, 0)", "distance_to_the_next_conduction_band_eV": 0.52, "hole_mass_mₑ": 0.68, "hole_masses_by_direction_mₑ": {"in the ab plane": 0.78, "along c": 0.55}, "hole_density_of_states_mass_mₑ": 0.68, "effective_density_of_valence_states_at_300_K_per_cm3": 1.4e+19, "valence_top_at": "Γ", "distance_to_the_next_valence_band_eV": 0.57}, "ground_state": {"method": "r²SCAN", "program": "dft", "energy_above_hull_meV_per_atom": 7, "magnetic_order": "none"}, "notes_on_the_results": {"notes": ["The remaining notes are on the crystal's structure and ground state.", "At its size, the gap in r²SCAN is typically 20 to 40% too narrow, by our tests, and can be under half the real one."]}, "run_times": {"this_property": ["r²SCAN single point with band energies (8 atoms, 225 k-points, bands at 50 k-points): 18 s on 4 vCPUs (Intel Xeon).", "r²SCAN single point with band energies, 4 runs (8 atoms, 225 k-points): from 9 s to 18 s (both of those: bands at 320 k-points) on 16 vCPUs, summing to 55 s.", "BoltzTraP2, band interpolation and Boltzmann transport (8 atoms, 4 bands, 463 irreducible k-points): 7 s on 4 vCPUs (Intel Xeon).", "Together these used 16 vCPU-minutes."]}}